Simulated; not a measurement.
{"formula": "Eu2As2O7", "space_group": "P1", "property": "a calculation that gave no result", "of": {"calculation": "the analysis of the shells"}, "method": {"name": "the analysis of the shells, for the crystal as relaxed in r²SCAN", "program": "dft"}, "notes": ["The remaining notes are on the crystal's structure and ground state.", "r²SCAN can make the volume of a compound of divalent Eu 5% too small. It also binds trivalent Eu too weakly, by about 0.6 eV for each Eu atom beyond its usual error, in our test against measurement.", "r²SCAN can choose the wrong magnetic order in a metal."], "caution": "The crystal's structure or ground state is in some doubt; see the notes after the results.", "structure": {"cell": {"a": 6.92, "b": 6.964, "c": 7.101, "alpha": 91.6, "beta": 93.43, "gamma": 115.02}, "sites": [["Eu", "1a", 0, 0, 0], ["Eu", "1a", 0.0067, 0.5379, 0.299], ["Eu", "1a", 0.4899, 0.1006, 0.3719], ["Eu", "1a", 0.5095, 0.6239, 0.6523], ["As", "1a", 0.0149, 0.4784, 0.8132], ["As", "1a", 0.0225, 0.0628, 0.503], ["As", "1a", 0.4658, 0.5602, 0.184], ["As", "1a", 0.5747, 0.1543, 0.8687], ["O", "1a", 0.0391, 0.6695, 0.9864], ["O", "1a", 0.0671, 0.9191, 0.3231], ["O", "1a", 0.1267, 0.6122, 0.6203], ["O", "1a", 0.213, 0.3692, 0.1619], ["O", "1a", 0.2743, 0.2391, 0.5757], ["O", "1a", 0.3727, 0.1455, 0.9895], ["O", "1a", 0.4304, 0.7389, 0.3332], ["O", "1a", 0.5129, 0.971, 0.6908], ["O", "1a", 0.5794, 0.6747, 0.9914], ["O", "1a", 0.6297, 0.4833, 0.3217], ["O", "1a", 0.7018, 0.3894, 0.7501], ["O", "1a", 0.7533, 0.1597, 0.044], ["O", "1a", 0.8697, 0.1812, 0.4198], ["O", "1a", 0.8937, 0.8991, 0.6697]], "relaxed_in": "r²SCAN", "starting_structure": "a guess, made by putting other elements into another crystal's structure, and relaxing or resizing it with learned potentials"}, "ground_state": {"method": "r²SCAN", "program": "dft", "energy_above_hull_meV_per_atom": 0, "magnetic_order": "ferromagnetic", "kind_of_order_is_decided_in_this_method": false}, "notes_on_the_results": {"notes": ["The DFT code has no result, since this run didn't finish.", "The remaining notes are on the crystal's structure and ground state.", "Learned potentials relaxed some other structures of this formula and put them higher, and DFT didn't calculate them, so one may still be lower.", "Its Eu has a moment of about 6 μB, which marks it as trivalent, or nearly so. The real trivalent ion has no moment in its ground state, since its orbital moment, which is left out here, cancels its spin. r²SCAN also puts its one empty majority-spin 4f level at or just above the Fermi level, which closes any real gap or makes it far too narrow.", "The magnetic order is undecided, since the lowest states are too close to rank with confidence.", "The ground state's Fermi level lies less than 0.1 eV above a gap of about 0.4 eV, with 2 electrons between them for every 22 atoms, and less than 0.1 eV below a gap of about 2.2 eV, with 2 holes between them for every 22 atoms. r²SCAN puts europium's filled 4f states too high, which often closes a gap, and then makes its magnetic order unreliable. In that functional the crystal's electrons nearly fill whole bands, so the real one may well be a semiconductor."]}, "run_times": {"this_calculation": ["r²SCAN single point with density of states, with its SCF unconverged, 3 runs (22 atoms, 1,210-point k-mesh for the density of states, spin-polarised): from 22 min (180 k-points) to 2.4 h (648 k-points) on 16 vCPUs (Intel Xeon), summing to 3.5 h.", "r²SCAN single point with density of states (22 atoms, 180 k-points, 1,210-point k-mesh for the density of states, spin-polarised): 45 min on 32 vCPUs (Intel Xeon).", "r²SCAN single point with density of states, out of memory (22 atoms, 648 k-points, 1,210-point k-mesh for the density of states, spin-polarised): 6 s on 32 vCPUs (Intel Xeon).", "Together these used 81 vCPU-hours."]}}